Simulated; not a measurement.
{"formula": "ZnFe2O4", "space_group": "Fd-3m", "property": "lattice thermal conductivity", "of": {"temperature_K": 300}, "method": {"name": "the phonons' Boltzmann equation with three-phonon, four-phonon and isotope scattering but none by spins, and wave-like tunnelling between branches, on forces from r²SCAN+U", "program": "The DFT code, phono3py 4.13 and FourPhonon 1.3, with our own scripts for the force constants", "known_error": "In our test of r²SCAN near 300 K on 44 crystals that are bonded in three dimensions, it lay typically 13% above single crystals' measured values and 50% above polycrystals', and one in ten was off by a factor of 2. None of those was a metal or a magnet, or held hydrogen."}, "notes": ["The crystal is taken as perfectly ordered, and any mixing of its elements on one kind of site, as in a solid solution, would usually lower the conductivity, and greatly if their masses differ widely.", "The conductivity is a mean over directions, for the perfect lattice as it is at 0 K, whether or not that survives to this temperature.", "The force constants were fitted to the forces in 22 randomly displaced supercells, with Born charges found by perturbation theory with PBEsol+U, on the crystal as relaxed in that, with a U of 3.5 eV on Fe.", "The strongest bonds set the cubic forces' share, which says little of a loosely held atom.", "The carriers' medians are weighted by the heat that each mode carries, and that of the free path needn't be the product of the other two. These medians follow whichever modes still carry the heat, so more scattering can raise them.", "Branches are counted from the lowest at each wavevector.", "The phonons' mesh has 729 wavevectors, and a listed mode's share of the heat is that of all its equivalent wavevectors together. The modes nearest Γ also stand for the longer waves that the mesh misses, so their shares, and those of the lowest frequencies, depend on the mesh.", "Tunnelling between branches is in the conductivity, and is left out of the shares of the heat and of the medians.", "The grains' walls are taken to scatter every phonon.", "The heat capacity and the diffusivity too are the vibrations' alone.", "Wavevectors q are in the reciprocal axes of the conventional cell.", "The remaining notes are on the crystal's structure and ground state.", "In our tests on oxides, the gap in r²SCAN with a U missed measured ones by 0.5 eV on average, and was about as often too wide as too narrow.", "r²SCAN+U can choose the wrong magnetic order, or give one to a crystal that really has none."], "values": {"conductivity_W_per_m_K": 20, "isotopically_pure_conductivity_W_per_m_K": 20, "conductivity_in_100_nm_grains_W_per_m_K": 8.3, "frequency_below_which_heat_is_carried_in_100_nm_grains_cm-1": {"50%": 95, "90%": 241}, "percent_of_heat_by_the_lowest_three_branches_in_100_nm_grains": 72, "lattice_thermal_diffusivity_mm2_per_s": 6.6, "isochoric_heat_capacity_MJ_per_m3_K": 2.99, "heat_carriers": {"median_free_path_nm": 170, "median_speed_km_per_s": 3.6, "median_lifetime_ps": 46, "percent_of_heat_capacity_that_carries_half_the_heat": 0.43}, "frequency_below_which_heat_is_carried_cm-1": {"50%": 59, "90%": 145}, "percent_of_heat_by_frequency_cm-1": {"0 to 50": 20, "50 to 75": 42, "75 to 100": 17, "100 to 125": 10, "125 to 150": 2, "150 to 175": 1, "175 to 200": 2, "200 to 225": 2, "225 to 250": 2, "over 250": 4}, "percent_of_heat_by_branch": {"1": 26, "2": 34, "3": 28, "4": 1, "5": 1, "6": 1, "7 to 42": 9}, "modes_that_carry_the_most_heat": [{"branch": 3, "at": "q = (1/9, 1/9, 1/9)", "equivalent_wavevectors": 8, "frequency_cm-1": 58, "speed_km_per_s": 7.4, "lifetime_ps": 92, "percent_of_heat": 14.3}, {"branch": 2, "at": "q = (2/9, 2/9, 0)", "equivalent_wavevectors": 12, "frequency_cm-1": 52, "speed_km_per_s": 4.0, "lifetime_ps": 97, "percent_of_heat": 5.0}, {"branch": 1, "at": "q = (2/9, 0, 0)", "equivalent_wavevectors": 6, "frequency_cm-1": 37, "speed_km_per_s": 4.0, "lifetime_ps": 160, "percent_of_heat": 5.0}, {"branch": 2, "at": "q = (2/9, 0, 0)", "equivalent_wavevectors": 6, "frequency_cm-1": 37, "speed_km_per_s": 4.0, "lifetime_ps": 160, "percent_of_heat": 5.0}, {"branch": 2, "at": "q = (1/3, 1/9, 1/9)", "equivalent_wavevectors": 24, "frequency_cm-1": 56, "speed_km_per_s": 3.6, "lifetime_ps": 61, "percent_of_heat": 4.6}, {"branch": 3, "at": "q = (2/9, 0, 0)", "equivalent_wavevectors": 6, "frequency_cm-1": 60, "speed_km_per_s": 6.8, "lifetime_ps": 48, "percent_of_heat": 4.4}, {"branch": 2, "at": "q = (1/9, 1/9, 1/9)", "equivalent_wavevectors": 8, "frequency_cm-1": 27, "speed_km_per_s": 3.4, "lifetime_ps": 120, "percent_of_heat": 4.1}, {"branch": 1, "at": "q = (1/9, 1/9, 1/9)", "equivalent_wavevectors": 8, "frequency_cm-1": 27, "speed_km_per_s": 3.4, "lifetime_ps": 120, "percent_of_heat": 4.1}], "heat_capacity_weighted_anharmonic_linewidth_percent_of_frequency": 1.9, "cubic_forces_at_classical_thermal_displacements_percent_of_harmonic": 17, "four_phonon_percent_of_heat_carrying_phonons_scattering": 5, "tunnelling_percent_of_conductivity": 3}, "measured": ["Measured: thermal conductivity 6.28 W/(m K) (spinel, 298 K, approximate).", "Measured: thermal conductivity 0.04 W/(cm K), or 4 W/(m K) (ceramic, 300 K, sintered at 1300 C, longitudinal heat flow).", "Measured: thermal conductivity 6.28 W/(m K) (normal spinel, 298 K, approximate value)."], "structure": {"origin_choice": 2, "cell": {"a": 8.449}, "sites": [["Zn", "8a", 0.125, 0.125, 0.125], ["Fe", "16d", 0.5, 0.5, 0.5], ["O", "32e", 0.26, 0.26, 0.26]], "relaxed_in": "r²SCAN+U (U = 2.5 eV on Fe)", "starting_structure": "a measured one from the Crystallography Open Database"}, "ground_state": {"method": "r²SCAN+U", "program": "dft", "energy_above_hull_meV_per_atom": 0, "magnetic_order": "antiferromagnetic"}, "notes_on_the_results": {"notes": ["The forces are those of the antiferromagnetic state that was calculated, at 0 K. Its spins then have less symmetry than the crystal, so the fit averages the force constants over their domains, and misses the harmonic forces by 3.5%. Heat that the spins carry is left out, and so is their scattering of phonons. That scattering would lower the lattice's part, above all where the spins are disordered. In our test at 300 K, MnF₂, MnO and MnTe, and NiO and Fe₂O₃ with a U, came out at 0.7 to 1.4 times their measured conductivities, but Cr₂O₃ at 3.4 times.", "The conductivity would be 6% higher without four-phonon scattering, and unchanged in the relaxation-time approximation.", "Our own correction for the longest sound waves, which phono3py's mesh samples poorly, gives 18% of the conductivity.", "Tunnelling isn't calculated again for the mean values without four-phonon scattering, with one isotope of each element and in grains, but is held at 0.59 W/(m K).", "By the fitted force constants, the lowest optical mode at Γ is 124 cm⁻¹, with 92% of its kinetic energy on Fe; and the lowest mode of the waves that double the cell, at L, is 92 cm⁻¹, moving the atoms mostly across the wavevector, with 57% of its kinetic energy on Fe, 22% on Zn and 21% on O.", "A separate calculation of its harmonic spectrum, by frozen waves, found no imaginary mode at its own wavevectors."]}, "run_times": {"this_property": ["Drawing of randomly displaced supercells: 1 s on 4 vCPUs (AMD EPYC).", "r²SCAN+U single point, 26 runs (spin-polarised): from 30 s (84 atoms, 2×2×2 k-mesh) to 3.0 min (140 atoms, 12 k-points) on 16 vCPUs (AMD EPYC), summing to 30 min.", "PBEsol+U single point (28 atoms, 36 k-points, spin-polarised): 20 s on 4 vCPUs (AMD EPYC).", "PBEsol+U single point (28 atoms, 150 k-points, spin-polarised): 18 s on 16 vCPUs (AMD EPYC).", "PBEsol+U relaxation (28 atoms, 36 k-points, spin-polarised, 5 steps): 13 s on 16 vCPUs (AMD EPYC).", "PBEsol+U single point with band energies, 2 runs (28 atoms, 150 k-points, spin-polarised): 28 s (bands at 33 k-points) and 44 s (bands at 65 k-points) on 16 vCPUs (AMD EPYC).", "PBEsol+U DFPT permittivity and Born charges with their ground state (28 atoms, 72 k-points, 144-point k-mesh for the field's response in a reduced basis, spin-polarised): 9.9 min on 32 vCPUs (AMD EPYC).", "phono3py and FourPhonon, phonon Boltzmann transport with three-phonon scattering and randomly sampled four-phonon processes, after a fit of force constants to given forces (14 atoms, 729 three-phonon q-points): 1.8 min on 16 vCPUs (AMD EPYC).", "Together these used 14 vCPU-hours."]}}